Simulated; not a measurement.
{"formula": "Nb5Rh6Pd", "space_group": "Immm", "property": "relaxed structure and formation energy", "method": {"name": "r²SCAN", "program": "dft", "known_error": "On alloys and other crystals with few anions or none in our tests, it missed measured formation enthalpies by 0.05 eV per atom and volumes by 1.5% on average. Its competing phases and elements may have used any of our builds. Put on one zero, their energies agreed within 0.13 meV per atom in nine of ten, but about one magnetic run in fifty ended in another state."}, "notes": ["A learned potential took the relaxation's first steps, and DFT finished it. No distortion of lower symmetry was looked for, except any that an order of spins or orbitals brings, so the crystal may be unstable against one.", "The hull is built from a list of measured and predicted phases of these elements, in the same method. Most of those were relaxed by a learned potential and then loosely by DFT, which in a few left the potential's cell as it was.", "In our tests the cohesive energies of 22 transition metals missed by 0.4 eV per atom on average, and a compound carries its elements' errors in proportion.", "The states at the Fermi level are averaged over about 0.1 eV.", "A label such as Nb1 counts that element's sites, in the structure's order.", "The formation energy is relative to bcc Nb, fcc Rh and fcc Pd (ferromagnetic in r²SCAN, unlike the real metal; the moments lower that metal by about 10 meV per Pd atom).", "Our list of phases has no other structure of this formula, so none was compared."], "structure": {"cell": {"a": 4.014, "b": 7.64, "c": 12.022}, "sites": [["Nb", "2a", 0, 0, 0], ["Nb", "4i", 0, 0, 0.3353], ["Nb", "4j", 0.5, 0, 0.1578], ["Rh", "4h", 0, 0.2463, 0.5], ["Rh", "8l", 0, 0.2535, 0.1674], ["Pd", "2d", 0.5, 0, 0.5]], "relaxed_in": "r²SCAN", "before_relaxation": {"source": "a calculated one from the Alexandria database", "space_group": "Immm", "cell": {"a": 4.045, "b": 7.715, "c": 12.127}, "sites": [["Nb", "2a", 0, 0, 0], ["Nb", "4i", 0, 0, 0.3359], ["Nb", "4j", 0.5, 0, 0.159], ["Rh", "4h", 0, 0.2474, 0.5], ["Rh", "8l", 0, 0.2526, 0.1675], ["Pd", "2d", 0.5, 0, 0.5]]}}, "values": {"formation_energy_eV_per_atom": -0.443, "energy_above_hull_meV_per_atom": 39, "cohesive_energy_eV_per_atom": 6.18, "band_gap_eV": 0.0, "states_at_fermi_level_per_eV_per_atom": 0.89, "unenhanced_sommerfeld_coefficient_mJ_per_K2_per_mol_of_atoms": 2.09, "density_g_per_cm3": 10.71, "volume_Å3_per_atom": 15.36, "magnetic_order": "none", "dimensions_of_bonding": 3, "is_polar": false, "nearest_neighbours_Å": {"Nb–Rh": 2.71, "Rh–Pd": 2.75, "Nb–Nb": 2.76}, "neighbours": {"Nb1": "4 Nb at 2.76 Å and 8 Rh at 2.79 Å [cuboctahedron]", "Nb2": "8 Rh (2 at 2.73, 4 at 2.75 and 2 at 2.80 Å), 2 Pd at 2.82 Å and 2 Nb at 2.93 Å [cuboctahedron]", "Nb3": "8 Rh (2 at 2.71, 4 at 2.79 and 2 at 2.82 Å) and 4 Nb (2 at 2.76 and 2 at 2.93 Å) [cuboctahedron]", "Rh1": "6 Nb (2 at 2.71, 2 at 2.73 and 2 at 2.79 Å), 2 Pd at 2.75 Å and 4 Rh at 2.84 Å [cuboctahedron]", "Rh2": "7 Nb at 2.75 to 2.82 Å, 1 Pd at 2.76 Å and 4 Rh (2 at 2.82 and 2 at 2.84 Å) [cuboctahedron]", "Pd": "8 Rh (4 at 2.75 and 4 at 2.76 Å) and 4 Nb at 2.82 Å [cuboctahedron]"}, "lowest_mixture_of_other_formulas": [{"formula": "NbRh", "space_group": "P4/mmm", "share_of_atoms": 0.625, "formation_energy_eV_per_atom": -0.452, "structure_is_from": "the Materials Project"}, {"formula": "NbRh3", "space_group": "P6_3/mmc", "share_of_atoms": 0.25, "formation_energy_eV_per_atom": -0.582, "structure_is_from": "the Materials Project"}, {"formula": "NbPd2", "space_group": "Immm", "share_of_atoms": 0.125, "formation_energy_eV_per_atom": -0.436, "structure_is_from": "the Materials Project"}], "energy_above_that_mixture_meV_per_atom": 39}, "notes_on_the_results": {"notes": ["No lower state came from starting with parallel or opposed spins."]}, "run_times": {"relaxation_and_ground_state": ["The learned potential PET-MAD, first guess at the structure, which DFT may not use (12 atoms): 12 s on 4 vCPUs (AMD EPYC).", "r²SCAN single point, 18 runs (12 atoms): from 15 s (48 k-points, spin-polarised) to 51 s (189 k-points, spin-polarised, light settings) on 4 vCPUs (Intel Xeon), summing to 11 min.", "r²SCAN single point, 3 runs: from 17 s (12 atoms, 189 k-points, spin-polarised, light settings) to 22 s (24 atoms, 144 k-points, spin-polarised, light settings) on 16 vCPUs (Intel Xeon), summing to 56 s.", "r²SCAN relaxation, 2 runs (12 atoms, 5 steps): 9 s (189 k-points) and 13 s (540 k-points) on 16 vCPUs.", "r²SCAN single point with band energies (12 atoms, 288 k-points, bands at 192 k-points): 16 s on 16 vCPUs (Intel Xeon).", "Together these used 71 vCPU-minutes."]}}